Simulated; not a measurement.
{"material": "Pm-3m TmIn₃(100) on P6/mmm HfB₂(10-11)", "family": "joints between two conductors", "design": {"substrate": "HfB2", "film": "TmIn3", "fit": 1}, "method": "One abrupt interface between two stoichiometric slabs in vacuum, at 0 K, with the film strained to the substrate. Indices are on the axes of each space group's standard setting. Each crystal was relaxed beforehand in r²SCAN+rVV10 in VASP. The learned potential PET-MAD ranked its faces and endings, and with D3 chose the arrangement, and but for magnetic metals and some other magnets set the film's thinning and inner displacements and each slab's far face, which DFT holds as they are. r²SCAN+rVV10 in our DFT code (PAW, 480 eV, dipole correction) relaxed up to 6 Å on each side of the interface, and the same atoms of each slab alone, for up to three pairs of endings. The values are those of the pair with the highest work of separation less the cost of its two cuts, which is the potential's less what the bare slabs gain in DFT.", "check_against_measurements": {"summary": "The works were compared with published values for 30 pairs. The 6 pairs of solid elements, whose values rest on estimated surface energies, were 0.27 J/m² off (root mean square), but the 24 of a metal on a carbide, nitride or boride, mostly measured as liquid drops and then raised by 28% (the median by which the solid metals' calculated surface energies exceed their liquids' measured surface tensions), were 1.3 J/m² too high on average, and their differences hardly beat predicting none (1.15 against 1.26 J/m²). The work functions of 41 faces, nearly all of elements, were 0.31 eV off, and 0.11 eV too low on average. Works between other compounds, and the distance, are unchecked. About a fifth of the library was added after this comparison: most of its magnets, ordered alloys and semimetals, every crystal of over 24 atoms, and those with Pr, Nd or a noble gas.", "properties": {"work of separation": {"bar": "missed, with an error in a change of 1.18 J/m², against a bar of 0.45 and 1.44 for predicting no change", "least_change_taken_as_resolved": "1.45 J/m²"}, "contact potential": {"bar": "missed, with an error in a change of 0.41 eV, against a bar of 0.30 and 0.82 for predicting no change", "least_change_taken_as_resolved": "0.45 eV"}}}, "known_limit": "Where our DFT code holds a lanthanide's 4f shell in the core, it uses pslibrary's PAW files with an added f projector. That projector was set by agreement with VASP, so a repeat in VASP isn't wholly independent.", "warnings": ["The 4f electrons of Tm are held in the core, as for a trivalent atom, by pslibrary's PAW files with an added f projector that was set by agreement with VASP.", "Nothing tests how far the two crystals would react in time, or whether this interface could be grown. Other faces, endings or oxygen contents can give very different values."], "substrate": {"formula": "HfB2", "space_group": "P6/mmm", "lattice_lengths_A": [3.133, 3.133, 3.475], "face": "(10-11)", "cells_in_the_ending": 1, "outer_planes_before_relaxing": "B, Hf at 0.4 Å, B at 0.7 Å, B at 2.1 Å", "on_the_relaxed_bare_face": "each element's outermost atom lies at a depth of 0.0 Å for B and 0.2 Å for Hf", "bare_work_function_eV": 4.37}, "film": {"formula": "TmIn3", "space_group": "Pm-3m", "lattice_lengths_A": [4.554, 4.554, 4.554], "face": "(100)", "cells_in_the_ending": 1, "outer_planes_before_relaxing": "TmIn, In₂ at 2.3 Å", "on_the_relaxed_bare_face": "each element's outermost atom lies at a depth of 0.0 Å for In and 0.2 Å for Tm", "note": "The lattice lengths are the unstrained crystal's, and the bare levels the strained film's.", "bare_work_function_eV": 3.66}, "fit": "2 cells of TmIn₃(100) on 3 of HfB₂(10-11), with [01-1] along [1-10-1], in 41.4 Å² and 78 atoms; the film is strained by +3.2% and −3.2% in the plane and +0.2% along its normal", "values": {"work_of_separation_J_per_m2": 2.72, "shortest_distance_across_A": 2.5, "contact_potential_eV": -0.71}, "standard_errors": {}, "definitions": {"work_of_separation_J_per_m2": "The energy to part the interface into two relaxed slabs, with the film still strained.", "shortest_distance_across_A": "The shortest distance between an atom of the substrate and one of the film.", "contact_potential_eV": "The film's work function less the substrate's, on the bare faces that join."}, "search": ["the learned potential PET-MAD, with D3's dispersion, relaxed 32 placings of 2 pairs of endings, and has a work of separation of 3.07 J/m² for this one", "HfB₂ ends, before relaxing and in one cell of its face, in B, Hf at 0.4 Å, B at 0.7 Å, B at 2.1 Å", "TmIn₃ ends, before relaxing and in one cell of its face, in TmIn, In₂ at 2.3 Å", "the potential has no spin, and was given Y in place of Tm"], "other_endings": ["in the same DFT with TmIn₃ ending in In₂, TmIn at 2.3 Å, which ranks 0.56 J/m² behind: contact potential −0.07 eV and work of separation 2.16 J/m², with a bare work function of 4.30 eV for TmIn₃ and In–B nearest across (its joined cell's furthest atom, of In, moved 0.51 Å)"], "bonding": "shortest distance across 2.50 Å (Tm–B, the film's atom first); contacts within 1.17 times their covalent radii and 0.7 Å of both atoms' shortest: Tm–B 14.5 per nm² at 2.50–2.95 Å, In–Hf 7.2 per nm² at 2.91–3.00 Å", "structure": {"cell_A": [[-4.699, -4.409, 0.0], [4.699, -4.409, 0.0], [0.0, 0.0, 38.4]], "symbols": "B Hf B B Hf B B Hf B B Hf B B Hf B B Hf B B Hf B B Hf B B Hf B B Hf B B Hf B B Hf B B Hf B B Hf B B Hf B B Hf B B Hf B B Hf B In In Tm In In In Tm In In In Tm In In In Tm In In In Tm In In In Tm In", "substrate_atoms": 54, "positions_from_the_learned_potential_A": [[-1.56, -2.13, 6.59], [0.0, -3.98, 6.85], [0.0, -1.51, 7.07], [0.0, -0.36, 8.6], [-1.57, -2.28, 8.99], [-0.0, -4.2, 9.29], [0.0, -3.08, 10.74], [-0.0, -0.59, 11.09], [-1.57, -2.53, 11.44], [3.13, -5.82, 12.86], [-0.0, -3.34, 13.22], [-0.0, -0.86, 13.57], [-1.57, -4.16, 15.02], [-1.57, -1.67, 15.35], [-0.01, -3.6, 15.7], [0.0, -2.47, 17.21], [-1.57, -4.37, 17.53], [-1.57, -1.87, 17.82], [1.57, -2.13, 6.59], [3.13, -3.98, 6.85], [-1.56, -5.92, 7.07], [-1.57, -4.77, 8.6], [1.57, -2.28, 8.99], [3.13, -4.2, 9.29], [3.13, -3.08, 10.74], [-1.57, -5.0, 11.09], [1.57, -2.53, 11.44], [-3.13, -5.82, 12.86], [3.13, -3.34, 13.21], [-1.57, -5.27, 13.57], [1.57, -4.15, 15.0], [1.56, -1.66, 15.32], [3.13, -3.59, 15.69], [-1.57, -6.89, 17.23], [1.55, -4.38, 17.45], [1.57, -1.86, 17.68], [0.0, -6.54, 6.59], [-3.13, -3.98, 6.85], [1.57, -5.92, 7.07], [1.57, -4.77, 8.6], [-0.0, -6.69, 8.99], [-3.13, -4.2, 9.29], [-3.13, -3.08, 10.74], [1.57, -5.0, 11.09], [0.0, -6.93, 11.44], [-0.0, -5.82, 12.86], [-3.13, -3.34, 13.22], [1.57, -5.27, 13.57], [0.0, -8.56, 15.0], [0.01, -6.07, 15.32], [-3.12, -3.6, 15.7], [1.57, -6.88, 17.21], [0.01, -8.79, 17.44], [0.0, -6.27, 17.68], [-1.55, -2.37, 31.79], [-3.89, -4.57, 31.81], [0.8, -2.37, 29.3], [3.15, -4.57, 29.43], [-1.55, -2.36, 27.03], [-3.9, -4.57, 27.03], [0.8, -2.37, 24.71], [3.15, -4.57, 24.75], [-1.55, -2.27, 22.37], [-3.92, -4.56, 22.39], [0.6, -2.35, 19.93], [3.14, -4.43, 20.03], [-1.55, -6.78, 31.79], [0.81, -4.57, 31.81], [0.8, -6.78, 29.3], [-1.55, -4.57, 29.43], [-1.55, -6.77, 27.03], [0.8, -4.57, 27.03], [0.81, -6.77, 24.72], [-1.55, -4.57, 24.67], [-1.55, -6.86, 22.41], [0.82, -4.56, 22.39], [0.99, -6.78, 19.93], [-1.55, -4.69, 20.45]], "relaxed_positions_A": [[-1.56, -2.13, 6.59], [0.0, -3.98, 6.85], [0.0, -1.51, 7.07], [0.0, -0.36, 8.6], [-1.57, -2.28, 8.99], [-0.0, -4.2, 9.29], [0.0, -3.08, 10.74], [0.0, -0.59, 11.09], [-1.57, -2.53, 11.44], [3.13, -5.82, 12.86], [-0.0, -3.34, 13.22], [-0.0, -0.85, 13.57], [-1.57, -4.15, 15.03], [-1.57, -1.66, 15.37], [-0.01, -3.58, 15.72], [-0.0, -2.46, 17.23], [-1.57, -4.39, 17.52], [-1.57, -1.89, 17.87], [1.57, -2.13, 6.59], [3.13, -3.98, 6.85], [-1.56, -5.92, 7.07], [-1.57, -4.77, 8.6], [1.57, -2.28, 8.99], [3.13, -4.2, 9.29], [3.13, -3.08, 10.74], [-1.57, -5.0, 11.09], [1.57, -2.53, 11.44], [-3.13, -5.82, 12.86], [3.13, -3.34, 13.22], [-1.57, -5.26, 13.57], [1.57, -4.15, 15.01], [1.56, -1.66, 15.35], [3.13, -3.58, 15.71], [-1.57, -6.86, 17.15], [1.56, -4.37, 17.46], [1.58, -1.89, 17.73], [0.0, -6.54, 6.59], [-3.13, -3.98, 6.85], [1.57, -5.92, 7.07], [1.57, -4.77, 8.6], [-0.0, -6.69, 8.99], [-3.13, -4.2, 9.29], [-3.13, -3.08, 10.74], [1.57, -5.0, 11.09], [0.0, -6.93, 11.44], [0.0, -5.82, 12.86], [-3.13, -3.34, 13.22], [1.57, -5.26, 13.57], [0.0, -8.56, 15.01], [0.0, -6.07, 15.35], [-3.12, -3.58, 15.72], [1.57, -6.87, 17.23], [0.01, -8.78, 17.45], [-0.01, -6.3, 17.74], [-1.55, -2.38, 31.68], [-3.89, -4.58, 31.71], [0.8, -2.37, 29.2], [3.15, -4.57, 29.32], [-1.55, -2.37, 26.93], [-3.9, -4.57, 26.93], [0.8, -2.37, 24.67], [3.15, -4.59, 24.69], [-1.55, -2.25, 22.36], [-3.92, -4.55, 22.35], [0.48, -2.36, 19.94], [3.14, -4.3, 20.01], [-1.55, -6.78, 31.68], [0.81, -4.58, 31.71], [0.8, -6.78, 29.2], [-1.55, -4.57, 29.32], [-1.55, -6.78, 26.93], [0.8, -4.57, 26.93], [0.8, -6.77, 24.67], [-1.55, -4.57, 24.59], [-1.55, -6.86, 22.4], [0.82, -4.55, 22.35], [1.11, -6.78, 19.93], [-1.55, -4.77, 20.41]], "largest_force_eV_per_A": 0.058}, "run_times": ["structure search with the learned potential PET-MAD and D3 (78 atoms): 144 s on 16 vCPUs (AMD EPYC).", "r²SCAN+rVV10 relaxation of a slab in our DFT code, 5 runs (24 to 78 atoms): 59 to 497 s each on 16 vCPUs (Intel Xeon).", "r²SCAN+rVV10 single point of a slab in our DFT code, 5 runs (24 to 78 atoms): 18 to 213 s each on 16 vCPUs (AMD EPYC, Intel Xeon)."]}